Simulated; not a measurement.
{"formula": "AuSbO3", "space_group": "C2/m", "property": "point defect", "of": {"defect": "Au on Sb's site"}, "method": {"name": "HSE06 supercell at one k-point, with the atoms held where r²SCAN left them after a search in PBEsol, and corrected for its size", "program": "VASP 6.6.1, with our DFT code for the band gap and the permittivities, and pydefect 0.10.1 for the correction", "known_error": "This sort of defect wasn't checked systematically, but donors' levels deeper than 0.1 eV were 0.3 eV from measured ones on average, and anion vacancies' 0.5 eV; those tests had no host whose gap r²SCAN closes."}, "notes": ["Charges from +2 to −2 were calculated, in a supercell of 60 atoms whose images lie 9.5 Å apart. There, at one mean-value k-point, away from Γ, VASP relaxed 17 defect structures with PBEsol, and then, with r²SCAN, the best at each charge that the defect held. A relaxation stops, often at its first step in the second functional, once it is predicted to gain under 4 meV more in the first or 8 meV in the second, and that gain is counted. One that runs out of steps may have up to 50 meV left. The size correction (after Kumagai and Oba) uses a static permittivity of 5.7 to 7.8 by axis, from our DFT code's perturbation theory with r²SCAN. That functional gives this crystal next to no gap, so the permittivity is a rough one, from a coarse k-mesh that avoids the points of high symmetry, and with the response to a field in HSE06.", "Where Au has a partly filled d or f shell, its levels are less sure, since its structures and spins come from semilocal functionals, and a hybrid too can misplace such a shell.", "Each charge's spin was chosen at a k-point that splits degenerate levels, and in PBEsol unless another came close there, so a higher one may be the true one. An electron that might trap itself beside it wasn't sought. Only the nearest neighbours are listed, so longer bonds may be left out."], "caution": "Some of these results are doubtful; see the notes after them.", "values": {"host_band_gap_eV": 0.52}, "structure": {"cell": {"a": 5.394, "b": 9.218, "c": 6.471, "beta": 105.76}, "sites": [["Au", "4g", 0, 0.1813, 0], ["Sb", "4h", 0, 0.34, 0.5], ["O", "4i", 0.4458, 0, 0.6832], ["O", "8j", 0.1294, 0.1893, 0.329]], "relaxed_in": "r²SCAN", "starting_structure": "a calculated one from the Open Quantum Materials Database"}, "ground_state": {"method": "r²SCAN", "program": "our DFT code", "energy_above_hull_meV_per_atom": 40, "magnetic_order": "none"}, "notes_on_the_results": {"notes": ["The perfect crystal gains by a distortion that a defect or a carrier set off in another calculation, so it is probably unstable at 0 K, and these numbers are for the undistorted form.", "VASP then ran HSE06 on three of the defect's structures and on the perfect cell, with the atoms held. Those are the states that were stable in r²SCAN or might become so, with any other spin that lay lowest in PBEsol but that neither of the two could hold, and the hybrid hasn't tested any other charge. The valence-band top is the perfect cell's highest level, moved by r²SCAN's step from its k-point to the true top, and the gap of 0.5 eV is HSE06's by our DFT code. Spin–orbit coupling is left out, and may narrow that gap by up to a few tenths of an eV.", "A carrier is widely spread in the hybrid. In so small a cell its exchange with itself and the size correction then make its level too deep, so that isn't settled.", "As the Fermi level rises through the gap, the defect's charge seems to go from 0 to −1. (0/−1) isn't settled, and came out 0.31 eV above the valence-band top and 0.21 eV below the conduction-band bottom. No positive state was found to be stable in the gap.", "Counting from the valence-band top, the study from r²SCAN's energies, in the same gap, has (0/−1) at 0.46 eV.", "At a charge of 0, with two unpaired electrons and 40% of the atoms' spin on one Au and two O, it has 6 O at 2.00 to 2.26 Å, where Sb had 6 O at 1.96 to 2.02 Å. At a charge of −1, with one unpaired electron and 50% of the atoms' spin on five Au, it has 6 O at 2.00 to 2.42 Å, where Sb had 6 O at 1.96 to 2.02 Å.", "At a charge of 0 and −1 a carrier has a wide orbital, which in so small a cell gains up to 0.14 eV too much by exchange with itself, so it may be bound that much less.", "In r²SCAN the crystal's bands meet or nearly do, so its step to the valence-band top is rough.", "The remaining notes are on the crystal's structure and ground state.", "The ground state's bands, in r²SCAN, touch or overlap only slightly, and that functional can close a real gap."]}, "run_times": {"this_property": ["Our DFT code, r²SCAN single point, 2 runs (10 atoms): 5 s (63 k-points) and 9 s (245 k-points) on 4 vCPUs.", "Our DFT code, r²SCAN single point with band energies, 5 runs (10 atoms): from 8 s (180 k-points, bands at 27 k-points) to 2.7 min (180 k-points, bands at 1,373 k-points) on 4 vCPUs, summing to 3.4 min.", "Our DFT code, HSE06 single point with band energies, 2 runs (10 atoms, 100 k-points): 52 s (bands at 4 k-points) and 2.2 min (bands at 5 k-points) on 16 vCPUs.", "Our DFT code, r²SCAN DFPT permittivity and Born charges with their ground state (10 atoms, 48 k-points): 2.4 min on 4 vCPUs (AMD EPYC 9R45).", "Our DFT code, HSE06 DFPT permittivity and Born charges with their ground state (10 atoms, 48 k-points): 12 min on 16 vCPUs (AMD EPYC).", "Our DFT code, r²SCAN DFPT Γ-point phonons with their ground state (10 atoms, 48 k-points): 20 s on 16 vCPUs (AMD EPYC).", "pydefect, finite-size charge corrections, 17 runs: 2 to 3 s each on 4 vCPUs, summing to 39 s.", "Its runs, timed or not, include those on the perfect crystal, and the semilocal search for the defect's structures."]}}